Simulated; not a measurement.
{"formula": "GeSbS", "space_group": "Pnna", "property": "electric field gradients and quadrupole couplings", "method": {"name": "r²SCAN+rVV10", "program": "dft", "known_error": "In our tests on 74 crystals, 83 quadrupole couplings of various elements lay typically 10% from the measured ones, and within 25% four times in five, though small ones can be far off."}, "notes": ["The gradients are for atoms at rest. Vzz is the tensor's principal value of largest size. A coupling is the size of eQVzz/h, for the isotope's tabulated quadrupole moment Q (Stone, IAEA, INDC(NDS)-0833, 2021). A site's number counts its element's sites in the structure's order.", "Spin–orbit coupling is left out, which can move the gradients at and beside Sb. In our tests it moved some heavy elements' by next to nothing, and Bi's in Bi₂Se₃ by over half.", "The remaining notes are on the crystal's structure and ground state.", "The gap in r²SCAN+rVV10 is typically 20 to 30% too narrow, by our tests."], "caution": "Some of these results are doubtful; see the notes after them.", "structure": {"cell": {"a": 5.291, "b": 10.404, "c": 12.58}, "sites": [["Ge", "4c", 0.25, 0, 0.2489], ["Ge", "4d", 0.6685, 0.25, 0.25], ["Sb", "8e", 0.0779, 0.6053, 0.8856], ["S", "8e", 0.077, 0.6405, 0.3646]], "relaxed_in": "r²SCAN+rVV10", "starting_structure": "a guess, made by putting other elements into a known structure and scaling its cell"}, "values": {"sites": {"Ge1": {"Vzz_1e21_V_per_m2": 4.1, "asymmetry": 0.74, "isotope": "73Ge", "quadrupole_coupling_size_MHz": 19.4, "highest_NQR_line_MHz": 3.09}, "Ge2": {"Vzz_1e21_V_per_m2": -4.78, "asymmetry": 0.86, "isotope": "73Ge", "quadrupole_coupling_size_MHz": 22.7, "highest_NQR_line_MHz": 3.54}, "Sb": {"Vzz_1e21_V_per_m2": -19.3, "asymmetry": 0.24, "Vzz_axis": "at 61° to its shortest bond (to Ge)", "isotope": "121Sb", "quadrupole_coupling_size_MHz": 254, "highest_NQR_line_MHz": 75.3}, "S": {"Vzz_1e21_V_per_m2": -15.8, "asymmetry": 0.49, "isotope": "33S", "quadrupole_coupling_size_MHz": 26.5, "highest_NQR_line_MHz": 13.8}}}, "ground_state": {"method": "r²SCAN+rVV10", "program": "dft", "energy_above_hull_meV_per_atom": 15, "magnetic_order": "none"}, "notes_on_the_results": {"notes": ["By Löwdin's projections, Sb's p orbital along the axis of Vzz holds 1.23 electrons, and the two across it 0.96 each on average. These counts move charge from anions to cations, so they compare only between sites with like neighbours, and to about 0.03 electron. In our tests such counts followed large changes of a gradient, but not always those of about 10%.", "Where the asymmetry is near 1, Vzz's sign and axis say little."]}, "run_times": {"this_property": ["r²SCAN+rVV10 single point with electric field gradients (24 atoms, 60 k-points): 17 s on 16 vCPUs (AMD EPYC).", "r²SCAN+rVV10 single point (24 atoms, 60 k-points): 30 s on 16 vCPUs (AMD EPYC).", "Together these used 13 vCPU-minutes."]}}